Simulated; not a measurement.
{"formula": "Cu2CdSnTe2S2", "space_group": "Fmm2", "property": "point defect", "of": {"defect": "F on Te's site"}, "method": {"name": "r²SCAN+rVV10 supercell at one k-point, searched from several starting structures in PBEsol, corrected for its size, and set against HSE06's band edges", "program": "VASP 6.6.1, with our DFT code for the band edges and the permittivity, and pydefect 0.10.1 for the correction", "known_error": "Twenty donors' levels were 0.15 eV from measured ones on average, but the seven deeper than 0.1 eV were 0.4 off and the worst 1.4; formation energies were 0.5 eV off for Schottky and Frenkel pairs, nearly all in halides, and a like calculation of neutral oxygen vacancies was 0.8 eV off; those tests had no host whose gap r²SCAN closes."}, "notes": ["Charges from +1 to −1 were calculated, in a supercell of 48 atoms whose images lie 11.0 Å apart. There, at one mean-value k-point, away from Γ, VASP relaxed eleven defect structures with PBEsol, and then, with r²SCAN+rVV10, the best at each charge that the defect held. A relaxation stops, often at its first step in the second functional, once it is predicted to gain under 4 meV more in the first or 8 meV in the second, and that gain is counted. One that runs out of steps may have up to 50 meV left. The size correction (after Kumagai and Oba) uses a static permittivity of 12.0 to 13.9 by axis, from our DFT code's perturbation theory with r²SCAN. That functional gives this crystal a direct gap of only 0.06 eV, so the permittivity is a rough one, from a coarse k-mesh that avoids the points of high symmetry.", "The remaining notes are on the crystal's structure and ground state.", "r²SCAN+rVV10 puts Cu's and Ag's filled d levels too high, so such a compound's gap is typically 0.6 to 1.1 eV too narrow, and can close."], "caution": "Some of these results are doubtful; see the notes after them.", "structure": {"cell": {"a": 8.31, "b": 8.333, "c": 11.581}, "sites": [["Cu", "8b", 0.25, 0.25, 0], ["Cd", "4a", 0, 0, 0.2059], ["Sn", "4a", 0, 0, 0.7189], ["Te", "8c", 0, 0.247, 0.3694], ["S", "8d", 0.2372, 0, 0.5879]], "relaxed_in": "r²SCAN+rVV10", "starting_structure": "a calculated one from the Open Quantum Materials Database"}, "values": {"host_band_gap_eV": 0.56, "stable_charges": [1, -1], "transition_levels": [{"charges": "+1/-1", "above_valence_band_eV": 0.23, "below_conduction_band_eV": 0.33}], "formation_energy_with_fermi_level_at_valence_band_top_eV": {"+1": 0.74, "-1": 1.2}, "formation_energy_with_fermi_level_in_mid_gap_eV": 0.92, "growth_for_these_energies": {"favours_the_defect": "most", "chemical_potentials_from_elements_at_0_K_eV": {"F": -3.49, "Te": -0.22}, "in_equilibrium_with": ["the phases into which the crystal would decompose, in its place", "elemental Cu", "solid SnTe from the Materials Project", "solid Cu₅Sn₂Te₇ from the Materials Project", "solid SnF₂ from the Materials Project"]}}, "ground_state": {"method": "r²SCAN+rVV10", "program": "our DFT code", "energy_above_hull_meV_per_atom": 58, "magnetic_order": "none"}, "notes_on_the_results": {"notes": ["Aligned by the mean electrostatic potential, HSE06's valence-band top lies 0.43 eV below r²SCAN+rVV10's, and its conduction-band bottom 0.09 eV above r²SCAN+rVV10's, whose gap is 0.04 eV with the supercell's settings. Since its bands meet or nearly do, r²SCAN+rVV10's edges needn't be the same states as HSE06's, so whatever rests on them is rough. Spin–orbit coupling is left out, and may narrow that gap by up to a few tenths of an eV. Unless it is said below, a deep level stays put while those edges move, so its depth changes by that edge's shift.", "The level (+1/−1) takes more than one electron at once (negative U), and there the charge 0 lies 0.20 eV higher by a hydrogen-like estimate.", "At a charge of +1, it has 1 Sn at 2.03 Å and 1 Cd at 2.30 Å, where Te had 2 Cu at 2.57 Å, 1 Sn at 2.73 Å and 1 Cd at 2.80 Å (of which 2 Cu are now 3.91 to 4.00 Å away), and lies 1.3 Å off the site. At a charge of −1, it has 2 Cu at 2.07 to 2.10 Å and 1 Sn at 2.70 Å, where Te had 2 Cu at 2.57 Å, 1 Sn at 2.73 Å and 1 Cd at 2.80 Å (of which 1 Cd is now 3.22 Å away), and lies 0.9 Å off the site, and one Sn atom has moved 0.8 Å towards the defect's site.", "These energies put the crystal 58 meV per atom above its competing phases of other formulas, so it is taken as level with them, which narrows the chemical potentials' range or fixes them.", "F₂ is taken as no richer than at 1000 K and 1 bar, and all else is at 0 K. No growth is in equilibrium with so unstable a crystal. Its own atoms' chemical potentials are on average 0.06 eV higher than those that are used, and one element's may be many times that, which would shift the formation energies, but not the levels.", "The level (+1/−1) lies inside r²SCAN's own valence band, and would leave the gap if it moved with that edge to HSE06's. Only the nearest neighbours are listed, so longer bonds may be left out."]}, "run_times": {"this_property": ["Our DFT code, r²SCAN single point, 2 runs (8 atoms): 5 s (4×4×4 k-mesh) and 51 s (432 k-points) on 4 vCPUs.", "Our DFT code, r²SCAN single point with band energies, 4 runs (8 atoms): from 8 s (5×5×5 k-mesh, bands at 4 k-points) to 50 s (245 k-points, bands at 183 k-points) on 4 vCPUs, summing to 96 s.", "Our DFT code, HSE06 single point with band energies, 2 runs (8 atoms, 75 k-points): 56 s (bands at 4 k-points) and 86 s (bands at 2 k-points) on 16 vCPUs.", "Our DFT code, HSE06 single point (8 atoms, 75 k-points): 65 s on 16 vCPUs (Intel Xeon).", "Our DFT code, r²SCAN DFPT permittivity and Born charges with their ground state (8 atoms, 45 k-points): 9.7 min on 4 vCPUs (Intel Xeon Platinum 8488C).", "Our DFT code, r²SCAN DFPT Γ-point phonons with their ground state (8 atoms, 45 k-points): 7.8 min on 16 vCPUs (AMD EPYC).", "pydefect, finite-size charge corrections, 10 runs: 2 to 4 s each on 4 vCPUs (Intel Xeon), summing to 24 s.", "Its runs, timed or not, include those on the perfect crystal, and any on an element, but not those behind its hull of competing phases."]}}